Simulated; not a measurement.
{"formula": "Ba2Ag4AuZn3", "space_group": "P-4m2", "property": "Mössbauer parameters", "of": {"nucleus": "197Au"}, "method": {"name": "r²SCAN", "program": "dft", "known_error": "Those of linear gold(I) were 11 to 38% too small, and those of square-planar gold(III) up to 1.9 mm/s off, most of all where the measured one is near zero."}, "notes": ["Spin–orbit coupling is left out, which can move the gradients at and beside Au. In our tests it moved some heavy elements' by next to nothing, and Bi's in Bi₂Se₃ by over half.", "The line was fitted to shifts from −1.47 to +2.45 mm/s, so one outside that range may be further off."], "structure": {"cell": {"a": 4.799, "c": 10.253}, "sites": [["Ba", "2g", 0, 0.5, 0.2533], ["Ag", "1a", 0, 0, 0], ["Ag", "1b", 0.5, 0.5, 0], ["Ag", "2g", 0, 0.5, 0.6345], ["Au", "1c", 0.5, 0.5, 0.5], ["Zn", "1d", 0, 0, 0.5], ["Zn", "2g", 0, 0.5, 0.8905]], "relaxed_in": "r²SCAN", "starting_structure": "a calculated one from the Alexandria database"}, "values": {"sites": {"Au": {"isomer_shift_mm_per_s": null, "quadrupole_splitting_mm_per_s": 1.28, "Vzz_1e21_V_per_m2": 12.1, "asymmetry": 0, "Vzz_axis": "along c"}}}, "ground_state": {"method": "r²SCAN", "program": "dft", "energy_above_hull_meV_per_atom": 75, "magnetic_order": "none"}, "notes_on_the_results": {"notes": ["The parameters are for atoms at rest. Velocities are for the γ ray of 77.3 keV. The splitting has the sign of eQVzz, for the ground level's tabulated quadrupole moment Q of +547 mb (Stone, IAEA, INDC(NDS)-0833, 2021).", "At Au the isomer shift comes out as +4.62 mm/s.", "By Löwdin's projections in the DFT code, Au's d orbitals hold 9.79 electrons, and dxy + dx²−y² − (dxz + dyz)/2 − dz² is 0.00, with z along the axis of Vzz. These counts move charge from anions to cations, so they compare only between sites with like neighbours, and to about 0.03 electron. A positive imbalance makes Vzz more positive, but uneven p orbitals, which aren't counted, often outweigh it.", "The isomer shift is against a source in Pt, from the density at the nucleus by a straight line that is fitted to the measured shifts of 12 sites. It misses those by nearly a fifth of their range, so the shift isn't given as a value."]}, "run_times": {"this_property": ["r²SCAN single point with electric field gradients (10 atoms, 1,690 k-points): 2.4 min on 4 vCPUs (Intel Xeon).", "r²SCAN single point with electric field gradients on a coarser k-mesh as a check (10 atoms, 784 k-points): 54 s on 4 vCPUs (Intel Xeon).", "r²SCAN single point (10 atoms, 384 k-points): 48 s on 4 vCPUs (AMD EPYC).", "Together these used 16 vCPU-minutes."]}}